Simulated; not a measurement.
{"step": "Ti(CH3CH(CH3)O)(NH)* → Ti(CH3CH(CH3)O)* + NH*", "face": "TiN(100)", "about": "Part of a network of reactions for the thermal atomic layer deposition of TiN on itself. The slab was cut from the crystal at rev-vdW-DF2's lattice (a = 4.230 Å), and is 6.4 Å thick, with its lowest 50% of atoms held and N and Ti outermost. In rev-vdW-DF2 it had the lowest surface energy of 6 endings with the film's own formula, of 6 low-index faces that aren't polar, each in its smallest cell. In rev-vdW-DF2's tests of this slab with Cl, CO and an adatom, a finer k-mesh than the energies' moved an energy of adsorption by up to 0.03 eV (1.4%), a wider cell (where the site was the same) by 0.010 eV (0.5%), and more held layers by 0.12 eV (6.2%), where the percentages are of those energies' mean size. Its low work function can bring the program's warning of density in the vacuum, but 7.5 Å more vacuum moved the energies of NH₃, NH₂ and Br by under 0.001 eV (0.1% of their binding). Vibrations are taken on a rigid slab, so by the reduced mass the stretch of a bond to one of its N, other than H's, can be a quarter or more too low.", "method": "Plane-wave PAW DFT in our DFT code. rev-vdW-DF2 made the structures and vibrations, from starts that learned potentials proposed, and r²SCAN+rVV10, optB88-vdW and RPBE are single points on those structures. optB88-vdW is close kin to rev-vdW-DF2, so their agreement shows little, and RPBE has no dispersion, so it binds large fragments too weakly. A star marks what is adsorbed. Each fragment is alone in its cell on a clean face, where a film that grows is crowded and rough. Energies are electronic, with no zero-point energy unless they say so. The slab is Ti48N48, with its lowest 48 atoms held, in a cell of 1.07 nm² by 25 Å, with a dipole correction. Its k-mesh is 2×2 shifted for structures and 3×3 for energies, which are extrapolated from a Gaussian smearing of 0.2 eV. Each energy had a search for lower electronic states. rev-vdW-DF2's also tested for a magnet, and the other methods have spin only where it found one. Wavenumbers are with the slab held still, so by the reduced mass the stretch of a bond to one of its atoms is too low, by up to about half where that atom is much the lighter. Reactants and products are each at their lowest found, and apart, from runs that aren't among those timed here. Atoms count as bonded within 1.22 times the sum of their covalent radii plus 0.1 Å, and hollows of different stacking aren't told apart.", "search": "The learned potential PET-MAD began 18 scans and 40 guesses with the bonds half made, and refined the lowest, which it also tried at 24 other places. Another learned potential climbed from 32 copies of the lowest tops. DFT tried 4 of the lowest paths, and a lower one may exist. Moves between sites and conformers are taken to be faster than the step. One calculator jumped between all these structures, which is the likely cause of any warning on its trajectory's energy.", "known_errors": ["Against 15 barriers of small molecules on Ru, Rh, Ir and NiAl, derived from measurements (three are those of functionals that match molecular beams, one of them RPBE), the mean absolute error was 0.41 eV (46% of the mean size) in rev-vdW-DF2, 0.50 (55%) in r²SCAN+rVV10, 0.35 (39%) in optB88-vdW and 0.16 (18%) in RPBE. On average rev-vdW-DF2 put the 7 from the gas 0.56 eV (77%) too low, the 5 splittings on the surface 0.29 eV (31%) too low and the 3 recombinations 0.28 eV (22%) too high. In rev-vdW-DF2, 29 differences between them of over 0.2 eV (0.87 on average) were 58% off, and 86% had the right sign. So rev-vdW-DF2 missed our pass mark (0.2 eV and 25%, with differences under 50% off and 85% right in sign). RPBE met it. Trends between faces are barely tested. No measured case had a halogen, a precursor or a large ligand, or was on Mo or a silicide.", "In all 26 whole reactions that were checked against tabulated enthalpies (of metal halides, carbonyls and RuO₄), all four methods put the way from the gaseous precursor to the film too far uphill, by a mean 1.6 to 1.9 eV a molecule (47% to 57% of the mean size). Their spread doesn't show this error, and how it's shared among the steps is unknown.", "A random 162 steps were searched again on PET-MAD alone, about three times as hard and from another seed. In rev-vdW-DF2 its top was over 0.1 eV lower (about 14% of a typical barrier) in 24, and that much higher in 11. Only 10 of the lower ones were converged saddles that lead to the products, and those were at most 0.5 eV lower.", "As a test of the program alone, VASP made r²SCAN+rVV10 single points on the same structures for 1099 steps of smaller fragments without spin. Its barriers differed from our DFT code's by a mean 0.004 eV (0.6% of their mean size), and by at most 0.03."], "outcome": "The top is a saddle that was converged on DFT's forces, with a negative curvature along its mode. DFT relaxations from its two sides gave the structures before and after it. Those could stop at 0.05 eV/Å, so either may be a shelf and no true minimum.", "top_above_the_reactants_eV": {"rev-vdW-DF2": 2.85, "r²SCAN+rVV10": 2.81, "optB88-vdW": 2.78, "RPBE": 2.38, "range": "0.47 eV, 17% of their mean size (0.07 eV without RPBE)"}, "reaction_energy_eV": {"rev-vdW-DF2": 2.48, "r²SCAN+rVV10": 2.37, "optB88-vdW": 2.4, "RPBE": 2.24, "range": "0.24 eV, 10% of their mean size (0.11 eV without RPBE)", "signs": "agree"}, "rates": {"about": "By transition-state theory, at kT/h over the highest in free energy of the top and the two sides, with no tunnelling, diffusion or count of equivalent paths. Where two fragments meet, a constant is per site, and is to be multiplied by both coverages. The adsorbate's atoms vibrate harmonically on a rigid slab, with imaginary modes and those under 50 cm⁻¹ raised to that, which understates the entropy of what is loosely bound.", "°C": [200, 300, 400], "forward": {"rev-vdW-DF2_zero_point_change_to_the_top_eV": -0.02, "rev-vdW-DF2_prefactor_over_the_top_at_300_°C_per_s": "1.6e+13", "log10_rate_constant_per_s": {"rev-vdW-DF2": [-16.9, -11.6, -7.9], "r²SCAN+rVV10": [-16.6, -11.3, -7.6], "optB88-vdW": [-16.2, -11.1, -7.4], "RPBE": [-12.0, -7.5, -4.4], "range": [4.9, 4.1, 3.5], "range_without_RPBE": [0.7, 0.5, 0.5]}}, "backward": {"rev-vdW-DF2_zero_point_change_to_the_top_eV": -0.01, "rev-vdW-DF2_prefactor_over_the_top_at_300_°C_per_s": "8.6e+12", "log10_rate_constant_per_s": {"rev-vdW-DF2": [9.1, 9.8, 10.3], "r²SCAN+rVV10": [8.3, 9.1, 9.7], "optB88-vdW": [9.0, 9.7, 10.2], "RPBE": [11.6, 11.8, 12.0], "range": [3.3, 2.7, 2.3], "range_without_RPBE": [0.8, 0.7, 0.6]}}}, "in_rev-vdW-DF2": {"apart": {"Ti(CH3CH(CH3)O)(NH)*": "Ti to 1 N and 4 Ti; O to 1 Ti; N to 1 Ti", "Ti(CH3CH(CH3)O)*": "Ti to 1 N and 4 Ti; O to 1 Ti", "NH*": "N to 1 Ti"}, "along_the_path": {"before": {"eV_against_the_top_on_the_structures_mesh": -2.89, "parting_Ti1–N13_Å": 1.86, "bonded": "Ti to 1 N and 4 Ti; O to 1 Ti; N to 1 Ti"}, "top": {"eV_against_the_top_on_the_structures_mesh": 0.0, "parting_Ti1–N13_Å": 4.2, "bonded": "Ti to 1 N and 4 Ti; N to 1 Ti"}, "after": {"eV_against_the_top_on_the_structures_mesh": -0.21, "parting_Ti1–N13_Å": 4.91, "bonded": "Ti to 1 N and 4 Ti; N to 1 Ti"}}, "at_the_top": {"bonds_to_the_slab_Å": {"Ti1–N(s)": [1.92], "Ti1–Ti(s)": [2.73, 2.74, 3.31, 3.32], "N13–Ti(s)": [1.72]}, "own_bonds_Å": {"C2–C6": 1.52, "C6–C8": 1.53, "Ti1–O12": 1.82, "C6–O12": 1.42}, "bader_charge_e": -0.3, "bader_charges_e": {"Ti1": 1.17, "C2": 0.02, "C6": 0.54, "C8": 0.02, "O12": -1.16, "N13": -1.19}, "work_function_eV": {"clean": 3.17, "with_it": 3.5}, "d_band_centre_of_the_bonded_atoms_when_clean_eV": 0.79, "moment_of_the_cell_μB": 1.34, "largest_move_of_a_slab_atom_Å": 0.63, "wavenumbers_cm-1": "56i 46 55 60 73 108 157 164 167 239 248 275 349 422 468 469 472 547 767 835 892 906 983 1108 1115 1143 1307 1312 1333 1351 1423 1425 1437 1445 2885 2919 2925 2987 2995 3018 3020 3464", "structure_Å": "Ti1 0.00 0.00 1.86; C2 3.32 -0.29 3.68; H3 3.55 -0.44 2.62; H4 3.22 0.79 3.87; H5 4.17 -0.67 4.27; C6 2.03 -1.02 4.05; H7 1.83 -0.87 5.13; C8 2.12 -2.52 3.77; H9 2.34 -2.68 2.70; H10 1.17 -3.01 4.01; H11 2.92 -2.98 4.37; O12 0.93 -0.46 3.35; N13 -4.09 0.91 2.20; H14 -4.14 0.93 3.22; Ti(s) -1.67 -0.84 -0.14; Ti(s) 0.14 1.87 -0.12; Ti(s) 2.65 0.08 -0.12; Ti(s) 0.94 -2.49 -0.12; N(s) 0.50 -0.34 0.03; Ti(s) -4.05 0.91 0.48"}}, "run_times": ["a search for a fragment's poses with the learned potential PET-MAD (110 atoms): 885 s on 16 vCPUs (Intel Xeon).", "a search for a step's saddles with the learned potential PET-MAD (110 atoms): 2,989 s on 16 vCPUs (Intel Xeon).", "rev-vdW-DF2 search for a saddle and its ends in our DFT code, with the learned potential PET-MAD choosing the steps, 2 runs (110 atoms): 1,566 to 5,440 s each on 16 vCPUs (Intel Xeon).", "rev-vdW-DF2 relaxation of a slab in our DFT code (96 atoms): 72 s on 16 vCPUs (Intel Xeon).", "rev-vdW-DF2 single point on a slab in our DFT code, with a search for lower electronic states, 2 runs (96 atoms): 53 to 339 s each on 16 vCPUs (AMD EPYC, Intel Xeon).", "r²SCAN+rVV10 single point on a slab in our DFT code, with a search for lower electronic states (96 atoms): 141 s on 16 vCPUs (AMD EPYC).", "optB88-vdW single point on a slab in our DFT code, with a search for lower electronic states (96 atoms): 53 s on 16 vCPUs (AMD EPYC).", "RPBE single point on a slab in our DFT code, with a search for lower electronic states (96 atoms): 125 s on 16 vCPUs (Intel Xeon).", "searches for saddles and their ends with a learned potential, and not DFT (110 atoms): 45 s on one shared H100.", "rev-vdW-DF2 single point on a slab in our DFT code, with a search for lower electronic states (110 atoms): 202 s on 32 vCPUs (AMD EPYC).", "r²SCAN+rVV10 single point on a slab in our DFT code, with a search for lower electronic states (110 atoms): 611 s on 32 vCPUs (Intel Xeon).", "optB88-vdW single point on a slab in our DFT code, with a search for lower electronic states (110 atoms): 393 s on 32 vCPUs (Intel Xeon).", "RPBE single point on a slab in our DFT code, with a search for lower electronic states (110 atoms): 391 s on 32 vCPUs (Intel Xeon).", "rev-vdW-DF2 force constants of an adsorbate by finite differences in our DFT code, 3 runs (110 atoms): 582 to 2,924 s each on 16 vCPUs (AMD EPYC, Intel Xeon)."]}